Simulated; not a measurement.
{"formula": "FrAmCl6", "space_group": "R-3m", "property": "orbital make-up of the electronic states", "method": {"name": "r²SCAN+rVV10, with Löwdin's projections of the states", "program": "our DFT code", "known_error": "In our tests on 61 crystals, our DFT code and VASP agreed within 0.05 eV on a centre and 1 point on a share nine times in ten, but another choice of orbitals often changes a share by 10 to 60% of itself, and typically moves a centre by 0.1 eV, or by 0.3 for an early metal's d and 0.7 for a metal's p."}, "notes": ["Our DFT code projects the states on free atoms' orbitals, made orthogonal by Löwdin's method, and our own script averages over energy, so counts and shares are approximate.", "A shell's centre is the mean energy of the middle 80% of its filled states, over all its element's atoms, and its marks are the means around their 10% and 90% points. Its count includes its share of the bonds, so a formally empty shell has one too.", "Energies are from the valence-band top, and states are counted down to −12 eV, or −17 for Am 6d and Cl 3p. A shell may have gaps between its marks, so its centre is a mean and needn't be a level. Weight in a distant band can pull a mark far out, and the centre too.", "In reality the 5f states of Am are much changed by spin–orbit coupling and by correlation, which are left out, so their figures are only a rough guide.", "The shares of the highest filled and the lowest empty state are means over any states that are degenerate with them. Those within 0.3 eV can differ, since a flatter band nearby can outweigh that state.", "The rest of the states lies in shells that aren't named, such as most elements' outer s, or in no orbital, as between the atoms. Most metals' empty p shells aren't projected on, so their neighbours' counts and shares take in part of that weight.", "The d shell of Am is wide enough to take in part of the neighbours' states, so its weight in the filled states can be too high.", "The remaining notes are on the crystal's structure and ground state.", "Nearly all the compounds of Am and Fr from which the hull is built are copies of like elements' compounds, so a missing competing phase is likelier than usual.", "A partly filled 5f shell has several states in r²SCAN, and a calculation can end in one that is up to 0.1 eV per atom above the lowest, with another gap and another ranking of the magnetic orders. In our tests against measurement, r²SCAN bound trivalent americium too weakly, by about 0.8 eV for each Am atom, and tetravalent by 0.4. So it can make americium divalent where it really isn't.", "The ground state's moments on americium are the spins alone, without the orbital moments that spin–orbit coupling brings. In trivalent americium, the usual kind, the orbital moment cancels the spin, so americium may really have no moment.", "r²SCAN puts the filled 5f levels of americium too high and the empty ones too low, so the real gap may be much wider than r²SCAN's, as it was by 1.5 to 2 eV in our tests of three dioxides.", "r²SCAN+rVV10 can choose the wrong magnetic order, or give one to a crystal that really has none."], "values": {"filled_shells": {"Am 6d": {"electrons_per_atom": 2.3, "centre_eV": null, "lower_mark_eV": null, "upper_mark_eV": -1.7}, "Am 5f": {"electrons_per_atom": 6.0, "centre_eV": -1.29, "lower_mark_eV": -1.9, "upper_mark_eV": -0.4}, "Cl 3p": {"electrons_per_atom": 5.3, "centre_eV": -1.44, "lower_mark_eV": -2.6, "upper_mark_eV": -0.4}}, "shares_within_0.3_eV_of_the_valence_band_top_percent": {"Cl 3p": 81, "Am 5f": 18, "the rest": 1}, "shares_within_0.3_eV_of_the_conduction_band_bottom_percent": {"Am 5f": 49, "Cl 3p": 48, "the rest": 3}, "shares_of_the_highest_filled_state_percent": {"Cl 3p": 79, "Am 5f": 20, "the rest": 1}, "shares_of_the_lowest_empty_state_percent": {"Am 5f": 55, "Cl 3p": 41, "the rest": 4}}, "structure": {"cell": {"a": 9.871, "c": 9.12}, "sites": [["Fr", "3a", 0, 0, 0], ["Am", "3b", 0, 0, 0.5], ["Cl", "18h", 0.1191, 0.8809, 0.6621]], "relaxed_in": "r²SCAN+rVV10", "starting_structure": "a guess, made by putting other elements into another crystal's structure, with its cell estimated from like compounds, by learned potentials and a fit to DFT's volumes"}, "ground_state": {"method": "r²SCAN+rVV10", "program": "our DFT code", "energy_above_hull_meV_per_atom": 89, "magnetic_order": "antiferromagnetic"}, "notes_on_the_results": {"notes": ["Part of Am 6d lies far down, among the s bands, which pull its lower mark down to −13.9 eV, and can pull its centre too, which comes out at −5.07 eV, so neither is given as a value."]}, "run_times": {"this_property": ["Our DFT code, r²SCAN+rVV10 single point with density of states (16 atoms, 60 k-points, 378-point k-mesh for the density of states, spin-polarised): 2.7 min on 16 vCPUs (Intel Xeon)."]}}